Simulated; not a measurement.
{"formula": "ThPuCl6", "space_group": "R-3", "property": "magnetic ground state among collinear orders", "method": {"name": "r²SCAN+rVV10", "program": "dft", "known_error": "On compounds of Ce, Yb and the actinides in our tests, it told rightly whether a magnet has a net moment or is an antiferromagnet in 29 of 41, and gave moments to 30 of 43 that have no magnetic order."}, "notes": ["The moments are spins alone, and a site's is that within a sphere whose radius is about 0.4 of its atom's shortest bond.", "The values with spin–orbit coupling rest on a further run, with no atom moved and the spins started along c. All the others leave it out. A small change in an actinide's spin doesn't show that the coupling matters little.", "A partly filled 5f shell has several states in r²SCAN, and a calculation can end in one that is up to 0.1 eV per atom above the lowest, with another gap and another ranking of the magnetic orders.", "The moments on plutonium are the spins alone, without the orbital moment, which opposes the spin and is usually as large or larger. The real moments on plutonium, and their order, may be quite different, or they may vanish. With five 5f electrons plutonium's real moment is about 1 μB at most, and with six it is zero, so a larger spin here doesn't mean a larger real moment.", "r²SCAN puts the filled 5f levels of plutonium too high and the empty ones too low, so the real gap may be much wider than r²SCAN's, as it was by 1.5 to 2 eV in our tests of three dioxides.", "The ground state's two gaps alone don't show whether spin–orbit coupling has inverted the bands.", "With spin–orbit coupling a gap in r²SCAN+rVV10 is usually too narrow, unless the bands are inverted, so it needn't be nearer the real one than the gap without."], "caution": "Some of these results are doubtful; see the notes after them.", "values": {"magnetic_order": "ferromagnetic", "kind_of_order_is_decided_in_this_method": true, "net_moment_μB_per_formula_unit": 6.0, "magnetisation_T": 0.29, "site_moments_μB": {"Th": 0.1, "Pu": 5.36}, "with_spin_orbit": {"sizes_of_spin_moments_μB": {"Pu": 5.16}, "net_spin_moment_μB_per_formula_unit": 5.83}, "without_it_on_the_same_k_points": {"sizes_of_spin_moments_μB": {"Pu": 5.36}, "net_spin_moment_μB_per_formula_unit": 6.0}, "list_of_orders_from_another_structure_or_filling": [{"order": "parallel spins", "energy_meV_per_magnetic_atom": 0}, {"order": "spins opposed in none of the Pu–Pu pairs at 6.59 Å, none at 6.65 Å and all at 7.40 Å", "energy_meV_per_magnetic_atom": 3.7}, {"order": "spins opposed in all of the Pu–Pu pairs at 6.59 Å, all at 6.65 Å and none at 7.40 Å", "energy_meV_per_magnetic_atom": 3.8}, {"order": "spins opposed in none of the Pu–Pu pairs at 6.59 Å, all at 6.65 Å and none at 7.40 Å", "energy_meV_per_magnetic_atom": 4.0}]}, "structure": {"cell": {"a": 6.653, "c": 19.127}, "sites": [["Th", "3a", 0, 0, 0], ["Pu", "3b", 0, 0, 0.5], ["Cl", "18f", 0.0112, 0.3254, 0.7482]], "relaxed_in": "r²SCAN+rVV10", "starting_structure": "a calculated one from the Alexandria database"}, "ground_state": {"method": "r²SCAN+rVV10", "program": "dft", "energy_above_hull_meV_per_atom": 103}, "notes_on_the_results": {"notes": ["By their coarse meshes of k-points, the list's energies can be several meV off.", "The runs in the list of orders had another structure, spin state or filling of the orbitals than the ground state, so their energies don't measure the coupling of its spins.", "This is the lowest state found from 12 collinear starts. The list's distances and energies, per Pu, are from rougher runs with fewer k-points, on one structure close to the final one. With the two compared states relaxed and with the full k-points, the best other state lies 3.1 meV per Pu higher. The list leaves out further states, from +11.1 up.", "Parallel spins gain 134 meV per Pu on leaving the crystal's symmetry, under which the electrons share a degenerate level's orbitals equally. That comes from filling some of those orbitals rather than others, together with the distortion, and mostly from the filling if the atoms hardly move.", "Spin–orbit coupling, which the search of orders leaves out, splits an f shell's levels by itself, so the real crystal may gain nothing by distorting.", "A distortion to a lower symmetry strains the crystal by up to 1.2% and shifts atoms by up to 0.03 Å, which is averaged out in the structure that is given."]}}